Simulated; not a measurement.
{"formula": "NaV2O4", "space_group": "Pmmn", "property": "electronic permittivity and Born charges", "method": {"name": "HSE06 perturbation theory, with the ions held, on the structure from r²SCAN+U (U = 1 eV on V), in its magnetic order", "program": "dft", "known_error": "In our tests of HSE06 on 15 magnetic insulators, beside four in which it gave no value or didn't finish, the electronic permittivity was typically 6% from the measured one, and no crystal's mean error was much over 10%, except in two compounds of Eu, whose values were 20 and 51% too high."}, "notes": ["The indices and the reflectance, at normal incidence, hold well below the gap and above the vibrations, and the polarisability is by Clausius and Mossotti's relation. A single permittivity is a mean over directions, and the single index and the reflectance follow from the mean electronic permittivity. The principal indices are listed lowest first, and the birefringence is their spread.", "Tensors have x along a and y in the plane of a and b, and a Born tensor is that of the atom at its site's listed position, with a row for each direction of the field. An element's sites are numbered in the structure's order.", "The remaining notes are on the crystal's structure and ground state.", "A real form can lie above another if it is made at high pressure or temperature. DFT can also misrank two forms, as r²SCAN puts rutile above anatase, and hcp Co above bcc.", "In our tests on oxides, the gap in r²SCAN with a U missed measured ones by 0.5 eV on average, and was about as often too wide as too narrow.", "r²SCAN+U can choose the wrong magnetic order, or give one to a crystal that really has none."], "caution": "Some of these results are doubtful; see the notes after them.", "structure": {"origin_choice": 2, "cell": {"a": 5.981, "b": 11.267, "c": 4.948}, "sites": [["Na", "2a", 0.25, 0.25, 0.1561], ["Na", "2b", 0.25, 0.75, 0.4704], ["V", "4c", 0, 0, 0], ["V", "4e", 0.25, 0.01, 0.5168], ["O", "4e", 0.25, 0.0977, 0.8257], ["O", "4e", 0.25, 0.5824, 0.1808], ["O", "8g", 0.0058, 0.5929, 0.6631]], "relaxed_in": "r²SCAN+U (U = 1 eV on V)", "starting_structure": "a calculated one from the Materials Project"}, "values": {"electronic_permittivity": 4.85, "refractive_index": 2.2, "principal_refractive_indices": [1.593, 2.322, 2.575], "birefringence": 0.982, "reflectance_below_the_gap": 0.141, "electronic_polarisability_Å3_per_formula_unit": 11.2, "electronic_permittivity_tensor": [[5.39, 0, 0], [0, 2.54, 0], [0, 0, 6.63]], "born_charges_e": [{"site": "Na1", "mean": 1.22, "tensor": [[0.99, 0, 0], [0, 1.63, 0], [0, 0, 1.05]]}, {"site": "Na2", "mean": 1.17, "tensor": [[1.04, 0, 0], [0, 1.61, 0], [0, 0, 0.86]]}, {"site": "V1", "mean": 2.35, "tensor": [[3.0, -0.31, 1.78], [-0.18, 1.17, 0.14], [1.65, -0.39, 2.88]]}, {"site": "V2", "mean": 5.11, "tensor": [[6.05, 0, 0], [0, 1.81, 0.27], [0, 0.43, 7.47]]}, {"site": "O1", "mean": -1.88, "tensor": [[-2.3, 0, 0], [0, -1.14, -0.36], [0, 0.7, -2.2]]}, {"site": "O2", "mean": -2.52, "tensor": [[-2.75, 0, 0], [0, -1.1, 0.12], [0, 0.15, -3.7]]}, {"site": "O3", "mean": -2.13, "tensor": [[-2.51, -0.13, -0.13], [-0.03, -1.18, -0.03], [-0.69, 0.3, -2.7]]}]}, "ground_state": {"method": "r²SCAN+U", "program": "dft", "energy_above_hull_meV_per_atom": 35, "magnetic_order": "ferromagnetic", "kind_of_order_is_decided_in_this_method": false}, "notes_on_the_results": {"notes": ["Where the gap without exact exchange is narrow or closed, as it is here, HSE06's electronic permittivity can be far off.", "The structure's stability wasn't tested in HSE06. In r²SCAN+U a vibration at Γ is imaginary, at 48i cm⁻¹.", "The remaining notes are on the crystal's structure and ground state.", "Another structure of this formula, one from the Materials Project in space group Pnma, lies 35 meV per atom below the crystal.", "The magnetic order is undecided, since the lowest states are too close to rank with confidence.", "The gap depends on the order: in r²SCAN+U and on the same k-points, another state, with opposed spins and no net moment, has a gap that is 0.08 eV wider."]}, "run_times": {"this_property": ["HSE06 single point (28 atoms, 24 k-points, spin-polarised): 17 min on 16 vCPUs (Intel Xeon).", "HSE06 DFPT permittivity and Born charges with their ground state (28 atoms, 24 k-points, further k-points of its own for the field's response, spin-polarised): 11 min on 32 vCPUs (Intel Xeon).", "Together these used 10 vCPU-hours."]}}